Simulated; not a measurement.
{"formula": "Sr2Ag4InBi3", "space_group": "P-4m2", "property": "band gap", "method": {"name": "HSE06, without phonons or spin–orbit coupling, but for the values that name the coupling", "program": "dft", "known_error": "In our tests HSE06 closed several narrow gaps, of up to 0.3 eV, and an optical one of 0.75 eV. A zero can also be false where the real crystal has a lower symmetry."}, "structure": {"cell": {"a": 4.655, "c": 12.403}, "sites": [["Sr", "2g", 0, 0.5, 0.2408], ["Ag", "1a", 0, 0, 0], ["Ag", "1b", 0.5, 0.5, 0], ["Ag", "2g", 0, 0.5, 0.6381], ["In", "1c", 0.5, 0.5, 0.5], ["Bi", "1d", 0, 0, 0.5], ["Bi", "2g", 0, 0.5, 0.8611]], "relaxed_in": "r²SCAN+rVV10", "starting_structure": "a calculated one from the Alexandria database"}, "values": {"band_gap_eV": 0.0, "band_gap_with_spin_orbit_eV": 0.0}, "ground_state": {"method": "r²SCAN+rVV10", "program": "dft", "energy_above_hull_meV_per_atom": 79, "band_gap_eV": 0.0, "band_gap_with_spin_orbit_eV": 0.0, "magnetic_order": "none"}, "notes_on_the_results": {"notes": ["When HSE06 is made self-consistent with spin–orbit coupling, there is still no gap."]}, "run_times": {"this_property": ["HSE06 single point with band energies (10 atoms, 64 k-points, bands at 3 k-points): 38 s on 16 vCPUs (AMD EPYC).", "r²SCAN+SOC single point with band energies (10 atoms, 100 k-points, with a search for the band edges over many further k-points): 22 s on 16 vCPUs (AMD EPYC).", "HSE06+SOC single point with band energies (10 atoms, 64 k-points, bands at 2 k-points): 4.1 min on 32 vCPUs (AMD EPYC).", "r²SCAN single point, 2 runs (10 atoms): 10 s (32 k-points) and 28 s (324 k-points) on 4 vCPUs (AMD EPYC).", "r²SCAN single point with band energies (10 atoms, 196 k-points, bands at 107 k-points): 16 s on 16 vCPUs (AMD EPYC).", "Together these used 2.5 vCPU-hours."]}}